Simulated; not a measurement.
{"material": "amorphous Zn₅₈In₄₂ oxide", "family": "amorphous oxide semiconductors", "design": {"base": "Zn", "second": "In", "second_percent": 42, "third": null, "third_percent": 0, "fourth": null, "fourth_percent": 0}, "nominal_atomic_percent": {"In": 19.0, "O": 54.75, "Zn": 26.24}, "method": "One cell of this glass, which learned potentials quenched from the melt and DFT then relaxed. One cell's values scatter about the glass's. Springs kept the hot anions from pairing. So fast a quench leaves more disorder than a real glass has, and the composition may really crystallise or unmix. VASP then calculated the cells in r²SCAN+rVV10 at one k-point, without spin. A cell counts as relaxed if no force is over 0.15 eV/Å. A learned potential proposes how the ions follow a strain or a field, and directions in which it slides are pinned. That can leave one cell's modulus a fifth too high. The moduli are Voigt's averages, an upper bound. Neighbours are counted within 1.32 times the cation's usual distance to its three nearest anions, and their means are over the cations. The mean bond length averages each kind of bond's median. The formation energy is from the elements' crystals and molecules, whose runs had their own cutoff and k-meshes, with no correction. The electrons' responses are plain r²SCAN's. ε∞ is from our DFT code, by perturbation theory on a 3×3×3 mesh, with the cells as VASP had relaxed them. The ions' part of κ is VASP's, with Born charges from a finite field at one k-point. The spectrum is VASP's, of independent electrons on a 3×3×3 mesh, with the empty bands raised by HSE06's shift. Tauc's line is fitted where α is 30,000 to 200,000 per cm, and no gap is given where it ends well below the cells' lowest transitions. The index is at 633 nm, from our DFT code's ε∞, with that spectrum's dispersion.", "check_against_measurements": {"summary": "Against measurements on dense films and bulk glasses of oxides and oxynitrides, this method's mean error, and its root-mean-square error in a change, were: density 1% low and 5% (45 cases); Young's modulus 18% low and 21% (29 cases); index 1% high and 3% (34 cases); dielectric constant κ 3% low and 37% (76 cases); Tauc gap 13% low and 23% (31 cases, and 1 with no value). Over amorphous materials of all sorts, they were 1% high and 2% for 50 bond lengths, and 1% high and 13% for 53 coordination numbers. No formation energy or thermal conductivity was compared. Those cases had ε∞ from VASP's finite field at one k-point, so the index and κ with our DFT code's ε∞ haven't been compared with measurements.", "properties": {"density": {"bar": "met", "least_change_taken_as_resolved": "12%"}, "Young's modulus": {"bar": "missed, with an error in a change of 21% (23% among films), against a bar of 11% and 64% for predicting no change", "least_change_taken_as_resolved": "26%"}, "refractive index": {"bar": "missed, with an error in a change of 4.1% among films, against a bar of 3.5% and 19% for predicting no change", "least_change_taken_as_resolved": "7%"}, "dielectric constant κ": {"bar": "missed, with an error in a change of 37% (45% among films), against a bar of 15% and 90% for predicting no change", "least_change_taken_as_resolved": "57%"}, "mean bond length": {"bar": "missed, with an error in a change of 2.7% among films, against a bar of 2% and 22% for predicting no change", "least_change_taken_as_resolved": "4%"}, "mean coordination number": {"bar": "missed, with an error in a change of 13% (15% among films), against a bar of 10% and 69% for predicting no change", "least_change_taken_as_resolved": "17%"}}}, "atoms_in_the_cell": {"In": 18, "O": 53, "Zn": 26}, "density_g_per_cm3": 6.239, "youngs_modulus_gpa": 103.969, "mean_coordination": 4.75, "mean_bond_length_angstrom": 2.066, "formation_energy_ev_per_atom": -1.642, "static_dielectric_constant": 12.861, "refractive_index": 2.243, "bulk_modulus_gpa": 115.987, "shear_modulus_gpa": 38.49, "electronic_dielectric_constant": 4.544, "hse06_gap_between_levels_at_gamma_ev": 2.017, "failures": [], "structure_from_the_learned_potential": {"cubic_cell_side_angstrom": 10.757, "positions_angstrom": {"In": [[9.371, 9.855, 3.453], [5.64, 2.121, 0.734], [2.493, 6.714, 1.074], [7.782, 7.891, 9.577], [4.227, 0.543, 6.484], [3.723, 9.742, 1.094], [4.923, 6.245, 6.916], [10.708, 5.539, 10.14], [0.116, 2.711, 8.077], [5.437, 3.571, 5.26], [0.402, 8.831, 0.261], [7.871, 6.392, 4.601], [7.177, 8.958, 6.427], [4.886, 3.039, 8.522], [1.101, 1.028, 1.018], [7.998, 5.277, 7.561], [0.03, 4.3, 2.29], [2.064, 9.66, 3.802]], "O": [[4.176, 3.247, 1.818], [7.145, 2.273, 5.26], [9.711, 9.002, 9.457], [3.184, 2.17, 7.533], [4.152, 7.883, 0.092], [9.594, 2.604, 3.173], [0.678, 2.891, 5.917], [5.542, 0.012, 0.342], [7.695, 0.173, 2.777], [2.596, 10.349, 5.718], [1.921, 8.553, 1.948], [10.345, 10.407, 1.555], [5.998, 1.361, 7.74], [2.984, 7.91, 4.691], [1.327, 2.5, 2.531], [2.846, 0.345, 2.424], [7.194, 9.576, 8.452], [0.448, 8.714, 6.749], [8.349, 1.188, 10.582], [3.276, 7.267, 7.618], [0.768, 4.738, 8.311], [9.49, 4.092, 0.388], [8.774, 3.377, 8.107], [3.954, 2.174, 4.871], [1.006, 5.197, 3.972], [9.183, 6.379, 8.959], [8.504, 10.26, 5.463], [5.187, 8.973, 2.54], [2.033, 10.24, 10.52], [8.788, 4.747, 5.607], [8.879, 5.354, 2.828], [5.988, 4.39, 7.116], [6.225, 5.648, 1.052], [1.641, 7.242, 9.864], [0.27, 10.686, 4.396], [1.081, 2.024, 9.86], [6.394, 6.53, 8.617], [3.838, 6.184, 2.563], [1.542, 4.821, 0.751], [3.912, 2.054, 10.206], [3.9, 10.187, 8.426], [3.658, 4.916, 5.67], [7.422, 8.143, 0.81], [10.451, 6.971, 0.947], [6.42, 4.845, 3.971], [9.673, 0.939, 7.616], [8.424, 8.051, 3.495], [6.392, 3.504, 9.987], [5.641, 10.108, 5.407], [5.996, 7.349, 5.48], [3.833, 4.797, 9.393], [7.118, 2.858, 2.003], [8.439, 7.271, 6.582]], "Zn": [[3.24, 8.492, 9.2], [8.819, 7.135, 1.853], [8.65, 1.567, 1.712], [2.362, 5.785, 8.555], [4.839, 8.525, 4.377], [0.318, 1.876, 4.205], [5.145, 4.761, 2.48], [8.034, 3.487, 3.919], [10.346, 10.368, 6.328], [5.522, 7.366, 1.504], [2.898, 3.577, 0.128], [8.992, 0.009, 9.241], [2.318, 8.555, 6.47], [7.865, 1.87, 7.074], [10.644, 4.631, 5.36], [5.702, 10.664, 9.112], [5.582, 5.417, 10.023], [6.953, 0.513, 4.529], [3.216, 2.15, 3.082], [8.307, 2.984, 9.944], [2.589, 3.264, 6.018], [7.81, 4.579, 1.341], [10.058, 7.738, 7.79], [6.767, 9.808, 1.565], [2.663, 0.905, 9.16], [2.75, 6.022, 4.208]]}}, "structure_relaxed_by_dft": {"cubic_cell_side_angstrom": 10.709, "positions_angstrom": {"In": [[9.318, 9.822, 3.442], [5.628, 2.107, 0.726], [2.486, 6.68, 1.057], [7.743, 7.852, 9.535], [4.203, 0.547, 6.45], [3.702, 9.704, 1.075], [4.908, 6.225, 6.886], [10.668, 5.498, 10.091], [0.122, 2.684, 8.03], [5.419, 3.556, 5.238], [0.391, 8.792, 0.252], [7.852, 6.361, 4.585], [7.147, 8.919, 6.396], [4.857, 3.034, 8.487], [1.098, 1.037, 1.014], [7.957, 5.24, 7.535], [0.039, 4.282, 2.295], [2.047, 9.61, 3.775]], "O": [[4.163, 3.235, 1.799], [7.115, 2.269, 5.242], [9.667, 8.952, 9.41], [3.156, 2.167, 7.501], [4.134, 7.83, 0.085], [9.557, 2.576, 3.155], [0.674, 2.857, 5.895], [5.504, 0.005, 0.336], [7.653, 0.185, 2.765], [2.568, 10.325, 5.682], [1.904, 8.513, 1.928], [10.279, 10.379, 1.536], [5.966, 1.361, 7.695], [2.966, 7.877, 4.664], [1.332, 2.509, 2.519], [2.818, 0.35, 2.397], [7.169, 9.542, 8.416], [0.448, 8.646, 6.707], [8.257, 1.167, 10.529], [3.265, 7.234, 7.575], [0.737, 4.724, 8.22], [9.458, 4.053, 0.395], [8.745, 3.352, 8.069], [3.946, 2.156, 4.849], [1.006, 5.173, 3.975], [9.123, 6.32, 8.95], [8.466, 10.226, 5.447], [5.15, 8.951, 2.527], [2.011, 10.19, 10.455], [8.75, 4.714, 5.594], [8.857, 5.331, 2.827], [5.961, 4.365, 7.096], [6.219, 5.63, 1.053], [1.613, 7.21, 9.8], [0.27, 10.629, 4.366], [1.077, 2.044, 9.826], [6.348, 6.524, 8.572], [3.833, 6.163, 2.544], [1.534, 4.8, 0.752], [3.899, 2.028, 10.156], [3.876, 10.131, 8.361], [3.645, 4.894, 5.647], [7.388, 8.111, 0.81], [10.411, 6.928, 0.949], [6.396, 4.837, 3.963], [9.649, 0.925, 7.585], [8.385, 8.019, 3.485], [6.36, 3.508, 9.944], [5.604, 10.06, 5.386], [5.979, 7.31, 5.45], [3.803, 4.782, 9.356], [7.084, 2.841, 2.007], [8.413, 7.236, 6.568]], "Zn": [[3.221, 8.447, 9.15], [8.774, 7.101, 1.841], [8.636, 1.551, 1.694], [2.337, 5.753, 8.483], [4.815, 8.486, 4.357], [0.329, 1.862, 4.195], [5.133, 4.734, 2.475], [8.011, 3.465, 3.906], [10.314, 10.31, 6.299], [5.498, 7.333, 1.519], [2.881, 3.554, 0.13], [8.91, 10.704, 9.184], [2.32, 8.53, 6.444], [7.842, 1.844, 7.041], [10.613, 4.626, 5.39], [5.672, 10.617, 9.071], [5.55, 5.42, 9.986], [6.905, 0.519, 4.505], [3.211, 2.145, 3.067], [8.266, 2.97, 9.898], [2.571, 3.256, 5.978], [7.785, 4.555, 1.344], [10.021, 7.676, 7.771], [6.74, 9.772, 1.555], [2.636, 0.894, 9.107], [2.746, 5.994, 4.189]]}}, "run_times": ["r²SCAN response to a field in our DFT code, 4 runs (97 to 104 atoms): 32 to 43 s each on one H100."]}